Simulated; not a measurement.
{"title": "GaCl₃(g) → GaCl₂* + Cl*, at the two atoms of one dimer (bare As and bare As) on AlAs(001)-c(4×4)β", "sort": "dissociative adsorption", "process": "epitaxy on AlAs from the vapour, or its doping, pretreatment or contamination", "equation": "GaCl₃(g) → GaCl₂* + Cl*", "surface": "AlAs(001)-c(4×4)β: blocks of three As dimers on a whole layer of As. It is clean. The site is the two atoms of one dimer (As and As), which are bare. That dimer is the middle one of its block. In the equation, * marks a group on the surface.", "molecules": ["gallium trichloride"], "series": [{"series": "dissociative adsorption, as the crystal changes (reaction: GaCl₃(g) → GaCl₂* + Cl*; face: (001)-c(4×4)β; cover of the other sites: none; at the two atoms of one dimer (bare As and bare As))", "what_changes": "the crystal", "here": "AlAs"}, {"series": "dissociative adsorption, as the reaction changes (crystal: AlAs; face: (001)-c(4×4)β; cover of the other sites: none; at the two atoms of one dimer (bare As and bare As))", "what_changes": "the reaction", "here": "GaCl₃(g) → GaCl₂* + Cl*"}, {"series": "dissociative adsorption, as the face changes (reaction: GaCl₃(g) → GaCl₂* + Cl*; crystal: AlAs; cover of the other sites: none)", "what_changes": "the face", "here": "(001)-c(4×4)β, at the two atoms of one dimer (bare As and bare As)"}], "method": {"slab": "The slab has 8 atomic layers, and was built at the bulk's r²SCAN+rVV10 lattice constants. Its lowest two layers are held, as is the underside's ending of H on three dangling bonds in four. The top's reconstruction and cover were chosen, and weren't tested against others. For this record DFT relaxed all but the 28 held atoms of the slab's 74 (Al₂₄As₃₈H₁₂), in a periodic cell of 11.33 by 11.33 Å at 90° (1.28 nm²) that is 27.5 Å high. Any DFT that went into making the slab beforehand, as for its lattice constants, was done in our DFT code, another plane-wave PAW code.", "dft": "Plane-wave PAW DFT in VASP 6.6.1, with a cutoff of 500 eV, a 2×2 mesh of k-points shifted from Γ by 0.5 and 0.5 of a step, Gaussian smearing of 0.02 eV and a dipole correction. Each gas is one molecule in a box, at the same cutoff. The PAW datasets are VASP's Al, As_d, Cl_h, Ga_d and H_GW, whose projectors are applied in real space on slabs. Structures were converged on r²SCAN+rVV10's own forces, to 0.03 eV/Å unless a doubt says otherwise, by our optimiser, in which a learned potential only chooses the next point. Each energy is then a single point from a fresh start, with its total moment held at a whole number. Where a closed shell on a slab had orbitals that polarise easily, or a narrow gap, a start with opposed moments was tried too, and a triplet if that won, if the gap was narrow or, in r²SCAN+rVV10, if one atom had filled and empty levels close together. A molecule with a small gap was tried at other total moments. Other methods began from r²SCAN+rVV10's moments, and on a slab kept an open shell's total. The lowest state is given, and that search can miss a lower one. The values in HSE06-D3(BJ), rev-vdW-DF2 and RPBE are such single points on r²SCAN+rVV10's structures, and not those methods' own minima or saddles. RPBE has no dispersion term, so can put a state that dispersion binds, as it does a large adsorbed molecule, far too high. Short launches in RPBE start each run, seed its spins, and print the charges of r²SCAN+rVV10's orbitals, which they then hold still. Their energies and forces, of which VASP can warn, aren't used.", "search": "Paths were searched with the potential PET-MAD (PET-MAD-S 1.6, learned from r²SCAN without spin), with D3(BJ) added. From 2 choices of reacting atoms it relaxed 105 poses with the bonds half made, tried to climb from 11 of them to saddles, and drove the bonds from 10 other starts, and found 21 paths, repeats included. 2 of the lowest paths were then tried in DFT. The record gives one that runs downhill from the gas if there is one, and otherwise the lowest, preferring those without side reactions. Each saddle has a negative curvature in DFT, and was followed down on both sides. A lower path, or another reaction altogether, may exist. Any barrier between the gas and the path's start wasn't searched for in DFT.", "zero_point_terms": "They are harmonic, from the vibrations of 10 atoms at and around the reacting bonds, with all the others held. Each is for r²SCAN+rVV10's own states, and needn't suit a method whose value is between others. DFT's are from central differences of 0.03 Å, which soften the turning of an X–H, so that a free H₂'s or HF's reads up to about 200i cm⁻¹. "}, "known_errors": ["This sort of step missed our check against measurements. Against 3 measured activation energies of hydrides' and HCl's sticking on Si(001) and Ge(001), with zero-point terms added and the lowest of our mechanisms for each, r²SCAN+rVV10 was off by 0.33 eV on average (98% of their mean size), and too low in each. On the same structures the error was 0.26 eV (77%) in HSE06-D3(BJ), 0.21 eV (62%) in rev-vdW-DF2, 0.19 eV (57%) in RPBE. An apparent activation energy of sticking is only a rough measure of the saddle's energy from the gas. These checks, and any counts of repeated searches, are from calculations in our DFT code, another code. On our DFT code's structures for 81 cases, VASP's barriers and energies differed from that code's by a mean 0.016 eV in r²SCAN+rVV10 (1.4% of their mean size), by 0.009 eV or less in HSE06-D3(BJ) and RPBE (under 1%), and by 0.031 eV in rev-vdW-DF2 (3%). In the 38 quickest of 64 cases that were repeated whole, r²SCAN+rVV10's values differed by a median 0.013 eV (1%). But three of those searches ended with another path or site, and had values up to fourfold, or 1.5 eV, apart.", "In 94 random steps of this kind, a second search with two to four times the tries found a path more than 0.1 eV lower, or one with no barrier, in 6, where barriers averaged 1.0 eV. Six slower ones hadn't ended, and neither search can find a mechanism that wasn't among its routes.", "In our DFT code, a finer k-mesh moved barriers and reaction energies by under 0.01 eV on average (under 1%), and by 0.17 eV at most.", "Energies are electronic ones, extrapolated to no smearing, with no zero-point, thermal or entropy terms and no spin–orbit coupling. They hold for this slab and coverage, and the slab's size wasn't varied for this case."], "reacting_bonds": {"site_and_mechanism": "GaCl₂ goes to a surface As atom and Cl to the other", "bonds_to_form": ["Ga75–As6", "Cl76–As4"], "bonds_to_break": ["Ga75–Cl76"], "bonds_free_to_break_or_stay": ["As4–As6"]}, "outcome": "One saddle was found on the path.", "values": [{"quantity": "barrier", "definition": "The energy of the saddle less that of the path's start.", "eV": {"r²SCAN+rVV10": 1.63, "HSE06-D3(BJ)": 1.61, "rev-vdW-DF2": 1.48, "RPBE": 1.62}, "agreement": "The slab's 3 methods with dispersion span 0.15 eV, or 9% of r²SCAN+rVV10's value.", "zero_point_term_to_add_eV": {"r²SCAN+rVV10": -0.02}}, {"quantity": "saddle's energy from the gas", "definition": "The energy of the saddle less that of the reactants apart. It's negative where the saddle lies below the gas's level.", "eV": {"r²SCAN+rVV10": 0.67, "HSE06-D3(BJ)": 0.47, "rev-vdW-DF2": 0.63, "RPBE": 1.56}, "agreement": "The slab's 3 methods with dispersion agree on the sign, and span 0.20 eV, or 30% of r²SCAN+rVV10's value. RPBE, without dispersion, has the same sign as r²SCAN+rVV10.", "zero_point_term_to_add_eV": {"r²SCAN+rVV10": 0.0}}, {"quantity": "reverse barrier", "definition": "The energy of the saddle less that of the path's end.", "eV": {"r²SCAN+rVV10": 1.35, "HSE06-D3(BJ)": 1.42, "rev-vdW-DF2": 1.26, "RPBE": 1.17}, "agreement": "The slab's 3 methods with dispersion span 0.16 eV, or 12% of r²SCAN+rVV10's value.", "zero_point_term_to_add_eV": {"r²SCAN+rVV10": -0.01}}, {"quantity": "adsorption energy", "definition": "The energy of the path's start less that of the reactants apart. It's negative where the gas binds, before it reacts. Only places near the reacting sites were searched.", "eV": {"r²SCAN+rVV10": -0.96, "HSE06-D3(BJ)": -1.14, "rev-vdW-DF2": -0.85, "RPBE": -0.06}, "agreement": "The slab's 3 methods with dispersion agree on the sign, and span 0.29 eV, or 30% of r²SCAN+rVV10's value. RPBE, without dispersion, has the same sign as r²SCAN+rVV10.", "zero_point_term_to_add_eV": {"r²SCAN+rVV10": 0.01}}, {"quantity": "reaction energy", "definition": "The energy of the path's end less that of the reactants apart. It's negative where the step releases energy. The product is the minimum in which this path ends, and may not be the lowest.", "eV": {"r²SCAN+rVV10": -0.68, "HSE06-D3(BJ)": -0.95, "rev-vdW-DF2": -0.63, "RPBE": 0.39}, "agreement": "The slab's 3 methods with dispersion agree on the sign, and span 0.32 eV, or 47% of r²SCAN+rVV10's value. RPBE, without dispersion, has the opposite sign to r²SCAN+rVV10.", "zero_point_term_to_add_eV": {"r²SCAN+rVV10": 0.01}}], "rate_constants": {"about": "log₁₀ of rates in s⁻¹ over one saddle at one site, by harmonic transition-state theory. Each takes its method's energies, and r²SCAN+rVV10's quantum vibrations of the atoms that the zero-point terms cover, with those under 50 cm⁻¹ raised to that. The spread is that of the methods with dispersion. It isn't the whole error, since tunnelling, other paths, anharmonic motion and the other atoms' entropy are left out. None is given where a barrier is too low for the theory, or from a molecule that the method binds by under 3kT. They haven't been checked against measurements, and aren't rates of growth or etching.", "tables": [{"of": "From the gas over the saddle. It's for a free site and an ideal gas at 1 Torr, and holds while adsorbed molecules mostly desorb again. None is given where they would mostly fill the site.", "rates": [{"celsius": 400, "log10_per_second": {"r²SCAN+rVV10": -3.7, "HSE06-D3(BJ)": -2.2, "rev-vdW-DF2": -3.4, "RPBE": -10.4}, "spread_in_decades": 1.5}, {"celsius": 550, "log10_per_second": {"r²SCAN+rVV10": -2.6, "HSE06-D3(BJ)": -1.4, "rev-vdW-DF2": -2.4, "RPBE": -8.1}, "spread_in_decades": 1.2}, {"celsius": 700, "log10_per_second": {"r²SCAN+rVV10": -1.9, "HSE06-D3(BJ)": -0.8, "rev-vdW-DF2": -1.6, "RPBE": -6.5}, "spread_in_decades": 1.1}]}, {"of": "From the path's start over the saddle. The molecule can desorb instead, so this doesn't rank gases by how readily they react.", "rates": [{"celsius": 400, "log10_per_second": {"r²SCAN+rVV10": 0.8, "HSE06-D3(BJ)": 0.9, "rev-vdW-DF2": 1.9, "RPBE": null}, "spread_in_decades": 1.1}, {"celsius": 550, "log10_per_second": {"r²SCAN+rVV10": 3.0, "HSE06-D3(BJ)": 3.1, "rev-vdW-DF2": 3.9, "RPBE": null}, "spread_in_decades": 0.9}, {"celsius": 700, "log10_per_second": {"r²SCAN+rVV10": 4.5, "HSE06-D3(BJ)": 4.6, "rev-vdW-DF2": 5.3, "RPBE": null}, "spread_in_decades": 0.8}]}, {"of": "Backwards from the path's end over the saddle.", "rates": [{"celsius": 400, "log10_per_second": {"r²SCAN+rVV10": 2.7, "HSE06-D3(BJ)": 2.2, "rev-vdW-DF2": 3.4, "RPBE": 4.0}, "spread_in_decades": 1.2}, {"celsius": 550, "log10_per_second": {"r²SCAN+rVV10": 4.5, "HSE06-D3(BJ)": 4.1, "rev-vdW-DF2": 5.1, "RPBE": 5.6}, "spread_in_decades": 1.0}, {"celsius": 700, "log10_per_second": {"r²SCAN+rVV10": 5.8, "HSE06-D3(BJ)": 5.5, "rev-vdW-DF2": 6.3, "RPBE": 6.7}, "spread_in_decades": 0.8}]}]}, "notes": ["HSE06-D3(BJ)'s exact exchange is on VASP's coarser grid (PRECFOCK = Fast). "], "states": {"about": "All of these are r²SCAN+rVV10's, unless a key names another method. An atom's number is its place in the cell, and a bonded neighbour is any atom within about 1.3 times the sum of the covalent radii, which at a saddle can be a mere contact. Energies count from the surface before the step, with any arriving gas far away. An imaginary wavenumber is from DFT's curvature along a direction that the optimiser's model gave, so its size is roughly a lower limit. A slab's gap and edges are those of the whole thin slab at its k-points, surface states and underside included, so they aren't the material's own. Those points omit Γ, so they can overstate even the slab's gap, and serve only to compare states. Where a molecule has no bound empty level, its LUMO is a state of its box. The dipole is the whole cell's, and is positive where its positive end is on top. Bader's charges are left out where their basins were doubtful, and on a slab with covalent bonds between like atoms, where their signs can mislead. Hirshfeld's are on another scale, and are usually several times smaller. ", "in_order": [{"state": "the surface before the step", "is": "a minimum", "lengths_Å": {"As4–As6": 2.57}, "bonded_neighbours_Å": {"As4": "As10 2.50, As11 2.50, As6 2.57", "As6": "As14 2.50, As12 2.50, As4 2.57"}, "hirshfeld_charges_e": {"As4": 0.07, "As6": 0.07}, "gap_eV": {"r²SCAN+rVV10": 1.18, "HSE06-D3(BJ)": 1.64}, "band_edges_from_the_vacuum_eV": {"r²SCAN+rVV10": {"highest_filled": -5.33, "lowest_empty": -4.15}, "HSE06-D3(BJ)": {"highest_filled": -5.55, "lowest_empty": -3.91}}, "dipole_e_Å": -0.37}, {"state": "the arriving gas", "is": "a molecule of GaCl₃", "lengths_Å": {"Ga75–Cl76": 2.1}, "bonded_neighbours_Å": {"Ga75": "Cl77 2.10, Cl78 2.10, Cl76 2.10", "Cl76": "Ga75 2.10"}, "hirshfeld_charges_e": {"Ga75": 0.47, "Cl76": -0.16}, "homo_lumo_gap_eV": {"r²SCAN+rVV10": 5.63, "HSE06-D3(BJ)": 6.59}}, {"state": "the path's start", "is": "a minimum", "energy_eV": -0.96, "lengths_Å": {"Ga75–As6": 3.98, "Cl76–As4": 3.66, "Ga75–Cl76": 2.15, "As4–As6": 2.55}, "bonded_neighbours_Å": {"As4": "As11 2.48, As10 2.48, As6 2.55, Ga75 2.54", "As6": "As14 2.50, As12 2.50, As4 2.55", "Ga75": "Cl78 2.14, Cl76 2.15, Cl77 2.17, As4 2.54", "Cl76": "Ga75 2.15"}, "hirshfeld_charges_e": {"As4": 0.07, "As6": 0.12, "Ga75": 0.31, "Cl76": -0.19}, "gap_eV": {"r²SCAN+rVV10": 1.09, "HSE06-D3(BJ)": 1.55}, "dipole_e_Å": -0.94, "other_bonds_since_the_reactants": "As4–Ga75 formed"}, {"state": "the saddle", "is": "a saddle", "energy_eV": 0.67, "lengths_Å": {"Ga75–As6": 2.98, "Cl76–As4": 2.45, "Ga75–Cl76": 3.21, "As4–As6": 2.68}, "angles_deg": {"Cl76–Ga75–As6": 108, "As4–As6–Ga75": 50, "Ga75–Cl76–As4": 48, "As6–As4–Cl76": 154}, "bonded_neighbours_Å": {"As4": "Ga75 2.41, Cl76 2.45, As11 2.50, As10 2.50, As6 2.68", "As6": "As12 2.48, As14 2.48, As4 2.68, Ga75 2.98", "Ga75": "Cl78 2.12, Cl77 2.12, As4 2.41, As6 2.98", "Cl76": "As4 2.45"}, "hirshfeld_charges_e": {"As4": 0.1, "As6": 0.0, "Ga75": 0.34, "Cl76": -0.23}, "gap_eV": {"r²SCAN+rVV10": 0.84, "HSE06-D3(BJ)": 1.26}, "dipole_e_Å": -0.71, "other_bonds_since_the_reactants": "As4–Ga75 formed"}, {"state": "the path's end", "is": "a minimum", "energy_eV": -0.68, "lengths_Å": {"Ga75–As6": 2.55, "Cl76–As4": 2.18, "Ga75–Cl76": 7.24, "As4–As6": 3.94}, "bonded_neighbours_Å": {"As4": "Cl76 2.18, As11 2.51, As10 2.52", "As6": "As14 2.48, As12 2.52, Ga75 2.55", "Ga75": "Cl77 2.16, Cl78 2.23, As6 2.55, As8 2.57", "Cl76": "As4 2.18"}, "hirshfeld_charges_e": {"As4": 0.19, "As6": 0.02, "Ga75": 0.23, "Cl76": -0.09}, "gap_eV": {"r²SCAN+rVV10": 1.29, "HSE06-D3(BJ)": 1.75}, "dipole_e_Å": -0.86, "other_bonds_since_the_reactants": "As8–Ga75 formed"}]}, "structures": {"about": "Positions in Å of the reacting groups and the atoms that hold them, with the vacuum along +z. The slab is periodic in its plane, so two bonded atoms may be printed a cell apart. The minima and saddles are r²SCAN+rVV10's.", "the path's start": "As4 6.26 6.26 16.51; As6 8.05 8.07 16.72; As8 10.03 12.87 15.69; As10 7.24 4.35 15.26; As11 4.34 7.24 15.28; As12 9.85 7.06 15.30; As14 7.06 9.85 15.28; Ga75 5.98 5.48 18.91; Cl76 5.37 3.43 18.66; Cl77 8.05 5.74 19.49; Cl78 4.57 6.84 19.77", "the saddle": "As4 6.11 6.11 16.49; As6 8.00 8.00 16.54; As8 10.07 12.85 15.68; As10 7.29 4.28 15.27; As11 4.28 7.29 15.27; As12 9.92 7.07 15.28; As14 7.07 9.92 15.28; Ga75 6.62 6.63 18.79; Cl76 4.54 4.54 17.53; Cl77 8.11 5.51 19.80; Cl78 5.50 8.12 19.80", "the path's end": "As4 5.95 5.99 16.84; As6 8.68 8.83 16.86; As8 9.89 12.89 15.55; As10 7.13 4.37 15.32; As11 4.33 7.14 15.31; As12 9.90 7.23 15.34; As14 7.08 9.93 15.32; Ga75 9.87 11.03 17.33; Cl76 4.56 4.60 17.81; Cl77 11.49 10.96 18.76; Cl78 8.06 11.80 18.38"}, "run_times": ["relaxations with the learned potential PET-MAD and D3(BJ) (74 atoms): 29 s on 8 vCPUs (AMD EPYC).", "search for the step's paths with the learned potential PET-MAD and D3(BJ) (78 atoms): 657 s on 16 vCPUs (AMD EPYC).", "r²SCAN+rVV10 relaxation in VASP, with the learned potential PET-MAD choosing the steps, 2 runs (74 to 78 atoms): 876 to 12,030 s each on 32 vCPUs (AMD EPYC, Intel Xeon).", "r²SCAN+rVV10 single point in VASP, after a rough start in RPBE, 5 runs (74 to 78 atoms): 1,258 to 2,277 s each on 32 vCPUs (AMD EPYC, Intel Xeon).", "r²SCAN+rVV10 relaxation of a molecule in VASP, with the learned potential PET-MAD choosing the steps (4 atoms): 259 s on 8 vCPUs (AMD EPYC).", "r²SCAN+rVV10 single point of a molecule in VASP, after a rough start in RPBE (4 atoms): 207 s on 8 vCPUs (AMD EPYC).", "r²SCAN+rVV10 search for saddles and their ends in VASP, with the learned potential PET-MAD choosing the steps (78 atoms): 15,147 s on 32 vCPUs (Intel Xeon).", "rev-vdW-DF2 single point of a molecule in VASP, after a rough start in RPBE (4 atoms): 100 s on 8 vCPUs (AMD EPYC).", "RPBE single point of a molecule in VASP, after a rough start in RPBE (4 atoms): 39 s on 8 vCPUs (AMD EPYC).", "HSE06-D3(BJ) single point of a molecule in VASP, after a rough start in RPBE (4 atoms): 54 s on 8 vCPUs (AMD EPYC).", "rev-vdW-DF2 single point in VASP, after a rough start in RPBE, 4 runs (74 to 78 atoms): 864 to 1,259 s each on 32 vCPUs (AMD EPYC, Intel Xeon).", "RPBE single point in VASP, after a rough start in RPBE, 4 runs (74 to 78 atoms): 661 to 876 s each on 32 vCPUs (AMD EPYC, Intel Xeon).", "HSE06-D3(BJ) single point in VASP, after a rough start in RPBE, 4 runs (74 to 78 atoms): 8,446 to 18,560 s each on 32 vCPUs (AMD EPYC, Intel Xeon).", "r²SCAN+rVV10 force constants by finite differences in VASP, 4 runs (74 to 78 atoms): 5,051 to 12,591 s each on 32 vCPUs (AMD EPYC).", "r²SCAN+rVV10 force constants by finite differences in VASP (4 atoms): 1,477 s on 8 vCPUs (AMD EPYC)."]}